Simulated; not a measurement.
{"formula": "CaNi2Zn9", "space_group": "I4_1/amd", "property": "optical response and colour of a metal", "method": {"name": "r²SCAN", "program": "dft", "known_error": "In our tests on 21 metals, its reflectance near 633 nm missed the measured one by 4 percentage points in the median, but by 19 to 28 in copper, TiN and AuAl₂, and in an earlier test by 38 in VN."}, "notes": ["The spectrum is that of independent particles, without local fields or spin–orbit coupling. The free electrons' damping isn't calculated, but taken as 0.1 eV. The transitions between bands are smeared by 0.1 eV, and their lifetimes, which would smooth peaks and dips, are left out.", "A reflectance is a flat surface's at normal incidence, and the colour is that of its mirror reflection in daylight. They and ε are means over polarisations. The film is free-standing and has that mean ε, and the sunlight is AM1.5G. The sphere is far smaller than the wavelength, and a value for a range is a mean over photon energy.", "The lowest plasmon is taken as the first energy at which ε₁ rises through zero with an ε₂ under 2, or under 5 if that zero is sharp. The strongest peak of energy loss can lie far higher. Over 8 eV ε₁ often grazes zero, so the plasmon can be many eV wide, and another zero could have counted. Its energy hasn't been tested against measurement."], "structure": {"origin_choice": 2, "cell": {"a": 10.274, "c": 6.705}, "sites": [["Ca", "4a", 0, 0.75, 0.125], ["Ni", "8d", 0, 0, 0.5], ["Zn", "4b", 0, 0.25, 0.375], ["Zn", "32i", 0.122, 0.045, 0.1891]], "relaxed_in": "r²SCAN", "starting_structure": "a calculated one from the Alexandria database"}, "values": {"unscreened_plasma_energy_of_free_electrons_eV": 3.81, "least_unscreened_plasma_energy_over_polarisations_eV": 3.64, "polarisation_of_plasmon_and_onset": "none, as they are those of the mean ε", "lowest_plasmon_eV": 12.18, "interband_onset_eV": null, "reflectance_percent": {"450 nm": 63, "550 nm": 61, "633 nm": 65, "650 nm": 66}, "permittivity_at_633_nm": {"ε1": -9.8, "ε2": 21}, "interband_ε2": {"0.5 eV": 146, "0.75 eV": 70, "1 eV": 36, "1.25 eV": 26, "1.5 eV": 24, "2 eV": 21, "3 eV": 12, "5 eV": 5.4}, "plasmonic_quality_−ε1/ε2_at_633_nm": 0.46, "colour_CIELAB": {"L*": 83, "a*": 2, "b*": 0, "C*": 2}, "sunlight_absorbed_by_an_opaque_piece_percent": 30, "daylight_through_a_10_nm_film_percent": 21, "width_of_hyperbolic_range_eV": 0.0, "absorption_of_a_small_sphere_in_water_um2_per_um3": {"400 to 700 nm": 15, "700 to 1350 nm": 4.0}, "mean_interband_ε2_from_800_to_2500_nm": 51}, "ground_state": {"method": "r²SCAN", "program": "dft", "energy_above_hull_meV_per_atom": 21, "magnetic_order": "none"}, "notes_on_the_results": {"notes": ["The free electrons' plasma energy is 3.81 eV (3.9 across c and 3.6 along c). With the transitions between bands, the lowest plasmon lies at 12.18 eV, where the mean ε₁ rises through zero and ε₂, with the free electrons' part, is 0.91.", "The mean ε₂ of the transitions between bands is already over 1 at 0.3 eV, the lowest energy that is looked at, so no onset is given. A clear window, in which it stays under 1 just above the plasmon, is looked for only where the plasmon lies under 5 eV.", "The absorption of a small sphere of it in water has no strong, clear peak between 0.5 and 5 eV, but rises to 99 μm² per μm³ by 5 eV. The sphere's plasmon needs ε₁ near −3.5 and a small ε₂."]}, "run_times": {"this_property": ["r²SCAN single point with independent-particle optics (24 atoms, 180 k-points, 90-point k-mesh for the optics, 294 bands, k·p interpolation between the k-points): 56 s on 16 vCPUs (Intel Xeon)."]}}